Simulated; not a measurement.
{"formula": "MgSc2Se4", "space_group": "Fd-3m", "property": "point defect", "of": {"defect": "Zr on Sc's site"}, "method": {"name": "DD-RSH-CAM supercell at one k-point, with the atoms held where r²SCAN left them after a search in PBEsol, and corrected for its size", "program": "VASP 6.6.1, with our DFT code for the band gap and the permittivities, and pydefect 0.10.1 for the correction", "known_error": "Seventeen donors' levels were 0.19 eV from measured ones on average, but the six deeper than 0.1 eV were 0.4 off and the worst 1.7."}, "notes": ["Charges from +1 to −1 were calculated, in a supercell of 56 atoms whose images lie 11.2 Å apart. There, at one mean-value k-point, away from Γ, VASP relaxed ten defect structures with PBEsol, and then, with r²SCAN, the best at each charge that the defect held. A relaxation stops, often at its first step in the second functional, once it is predicted to gain under 4 meV more in the first or 8 meV in the second, and that gain is counted. One that runs out of steps may have up to 50 meV left. The size correction (after Kumagai and Oba) uses a static permittivity of 14.6.", "VASP then ran DD-RSH-CAM on four of the defect's structures and on the perfect cell, with the atoms held. Those are the states that were stable in r²SCAN or might become so, with any other spin that lay lowest in PBEsol but that neither of the two could hold, and the hybrid hasn't tested any other charge. The valence-band top is the perfect cell's highest level, moved by r²SCAN's step from its k-point to the true top, and the gap of 2.5 eV is DD-RSH-CAM's by our DFT code. DD-RSH-CAM's share of exact exchange falls from 100% at short range to 15% at long range, which is the inverse of the crystal's electronic permittivity, and is half way between at 0.4 Å.", "Where Zr has a partly filled d or f shell, its levels are less sure, since its structures and spins come from semilocal functionals, and a hybrid too can misplace such a shell.", "Only the nearest neighbours are listed, so longer bonds may be left out.", "The remaining notes are on the crystal's structure and ground state.", "The gap in r²SCAN is typically 20 to 30% too narrow, by our tests."], "caution": "The crystal's structure or ground state is in some doubt; see the notes after the results.", "structure": {"origin_choice": 2, "cell": {"a": 11.176}, "sites": [["Mg", "8a", 0.125, 0.125, 0.125], ["Sc", "16d", 0.5, 0.5, 0.5], ["Se", "32e", 0.2575, 0.2575, 0.2575]], "relaxed_in": "r²SCAN", "starting_structure": "a calculated one from the Materials Project"}, "values": {"host_band_gap_eV": 2.48, "stable_charges": [1, 0], "transition_levels": [{"charges": "+1/0", "above_valence_band_eV": 2.05, "below_conduction_band_eV": 0.43}]}, "ground_state": {"method": "r²SCAN", "program": "our DFT code", "energy_above_hull_meV_per_atom": 0, "magnetic_order": "none"}, "notes_on_the_results": {"notes": ["As the Fermi level rises through the gap, the defect's charge goes from +1 to 0. (+1/0) lies 2.05 eV above the valence-band top and 0.43 eV below the conduction-band bottom. No negative state was found to be stable in the gap (though the crossing (0/−1) lies only 0.31 eV inside the conduction band).", "Counting from the valence-band top, the study from r²SCAN's energies, in HSE06's gap of 2.0 eV, has (+1/0) at 1.74 eV. That puts (+1/0) 0.30 eV below HSE06's conduction-band bottom.", "At a charge of +1, it has 6 Se at 2.70 Å, where Sc had 6 Se at 2.71 Å. At a charge of 0, with one unpaired electron and 81% of the atoms' spin on one Zr, it has 6 Se at 2.73 Å, where Sc had 6 Se at 2.71 Å.", "The remaining notes are on the crystal's structure and ground state.", "Learned potentials relaxed some other structures of this formula and put them higher, and DFT didn't calculate them, so one may still be lower."]}, "run_times": {"this_property": ["Our DFT code, r²SCAN DFPT permittivity and Born charges with their ground state (14 atoms, 4×4×4 k-mesh, further k-points of its own for the field's response): 20 s on 16 vCPUs (AMD EPYC).", "Our DFT code, RPA@r²SCAN dielectric matrix at one q-point with its ground state (14 atoms, 1 k-point, 1,456 empty bands, 150 eV screening cutoff): 26 s on 16 vCPUs (AMD EPYC).", "Our DFT code, DD-RSH-CAM single point (14 atoms, 3×3×3 k-mesh): 30 s on 16 vCPUs (AMD EPYC).", "Our DFT code, r²SCAN single point (14 atoms, 3×3×3 k-mesh): 5 s on 4 vCPUs (AMD EPYC 9R45).", "Our DFT code, HSE06 single point (14 atoms, 3×3×3 k-mesh): 29 s on 16 vCPUs (AMD EPYC).", "Our DFT code, r²SCAN single point with band energies (14 atoms, 4×4×4 k-mesh, bands at 4 k-points): 10 s on 4 vCPUs (AMD EPYC).", "Our DFT code, r²SCAN DFPT Γ-point phonons, permittivity and Born charges with their ground state (14 atoms, 4×4×4 k-mesh, further k-points of its own for the field's response): 1.8 min on 4 vCPUs (AMD EPYC 9R45).", "pydefect, finite-size charge corrections, 16 runs: 2 to 4 s each on 4 vCPUs (AMD EPYC), summing to 37 s.", "Its runs, timed or not, include those on the perfect crystal, and the semilocal search for the defect's structures."]}}